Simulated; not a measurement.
{"formula": "In3S4", "space_group": "Fd-3m", "property": "surface energy and work function", "of": {"face": "(1 0 0)", "terminations": ["2 S, with 2 In at 0.09 Å beneath it as cut", "In, with 2 S at 1.29 Å beneath it as cut"]}, "method": {"name": "r²SCAN on a slab", "program": "dft", "known_error": "In our r²SCAN tests, work functions were 0.2 eV too low on average and up to 0.7 (37 faces of 16 crystals), and five elements' mean surface energies within 21% of measurement; compounds' are untested."}, "notes": ["The surface stress is rough: in our test on one face of a metal, it went from 0.8 to 1.9 N/m with the mesh and the thickness.", "The cut breaks 9.8 In–S (2.55 to 2.67 Å) bonds per nm², for the two new faces together.", "The slab's two sides differ, so its energy and stress are their means, and any pair of numbers is in the order of the terminations.", "The slab is bare and stoichiometric. A learned potential (PET-OMat) chose its cut and starting positions, from which r²SCAN relaxed it, with its middle held. A reconstruction may have been missed, and no other thickness was tried.", "The remaining notes are on the crystal's structure and ground state.", "A real form can lie above another if it is made at high pressure or temperature. DFT can also misrank two forms, as r²SCAN puts rutile above anatase, and hcp Co above bcc."], "caution": "Some of these results are doubtful; see the notes after them.", "values": {"mean_surface_energy_J_per_m2": 0.26, "work_function_eV": [4.55, 3.72], "mean_tensile_surface_stress_averaged_over_directions_N_per_m": 1.4, "outer_atoms_move_out_from_slab_middle_A": [{"S": 0.1}, {"In": 0.24}]}, "structure": {"origin_choice": 2, "cell": {"a": 11.048}, "sites": [["In", "8a", 0.125, 0.125, 0.125], ["In", "16d", 0.5, 0.5, 0.5], ["S", "32e", 0.2584, 0.2584, 0.2584]], "relaxed_in": "r²SCAN", "starting_structure": "a calculated one from the Materials Project", "slab": {"atoms": 28, "thickness_A": 11.0, "surface_cell": {"a": 7.81, "b": 7.81, "gamma": 90.0}}}, "ground_state": {"method": "r²SCAN", "program": "dft", "energy_above_hull_meV_per_atom": 74, "magnetic_order": "none"}, "notes_on_the_results": {"notes": ["The atoms of so soft a crystal can stay where the learned potential left them, with forces under the limit, so the outer atoms' moves are unsure.", "Another cut of this face gives 0.22 J/m², as the mean of its two sides.", "The remaining notes are on the crystal's structure and ground state.", "Another structure of this formula, one from Alexandria in space group R-3m, lies 17 meV per atom below the crystal."]}, "run_times": {"this_property": ["The learned potential PET-OMat, first guess at the structure, which DFT may not use (14 atoms): 10 s on 4 vCPUs (Intel Xeon).", "The learned potential PET-OMat, screening and relaxations of candidate slabs, 3 runs (at most 112 atoms): from 84 s (1 face) to 4.6 min (8 faces) on 16 vCPUs, summing to 9.2 min.", "r²SCAN relaxation in a fixed cell, 5 runs (cell with vacuum): from 2.4 min (28 atoms, 25 k-points, 4 steps) to 33 min (112 atoms, 9 k-points, 7 steps) on 16 vCPUs, summing to 57 min.", "r²SCAN single point, 7 runs: from 31 s (28 atoms, 49 k-points, cell with vacuum) to 2.6 min (56 atoms, 28 k-points, cell with vacuum) on 16 vCPUs (AMD EPYC), summing to 9.1 min.", "r²SCAN single point, 2 runs (14 atoms): 40 s (539 k-points) and 45 s (588 k-points) on 4 vCPUs (AMD EPYC).", "r²SCAN single point (112 atoms, 16 k-points, cell with vacuum): 3.2 min on 32 vCPUs (AMD EPYC).", "r²SCAN single point with band energies (56 atoms, 28 k-points, bands at 14 k-points, cell with vacuum): 6.0 min on 16 vCPUs (Intel Xeon).", "Together these used 24 vCPU-hours.", "These runs were for 5 cuts of its faces together."]}}